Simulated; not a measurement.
{"formula": "LiCdSb", "space_group": "F-43m", "property": "spin–orbit splittings at the band edges", "method": {"name": "r²SCAN with spin–orbit coupling", "program": "dft", "known_error": "In our tests on 11 semiconductors with no atom heavier than tellurium, r²SCAN's split-off energies were typically 5% under the measured ones (in Carrier and Wei, arXiv:cond-mat/0403409), while its gaps are usually too narrow, and its spin splittings have had only one test against measurement (Sakano et al., arXiv:1205.3005)."}, "notes": ["The bands, and so the gap, were made self-consistent with spin–orbit coupling, with no atom moved.", "The remaining notes are on the crystal's structure and ground state.", "Without spin–orbit coupling, a narrow gap in r²SCAN+rVV10 of a compound of Sb, Te, Hg or Tl can be too wide as well as too narrow.", "With spin–orbit coupling a gap in r²SCAN+rVV10 is usually too narrow, so it needn't be nearer the real one than the gap without."], "values": {"r²SCAN_gap_without_the_coupling_eV": 0.84, "r²SCAN_gap_with_the_coupling_eV": 0.63, "valence_top_at": "Γ", "conduction_bottom_at": "Γ", "valence_split_off_energy_eV": 0.65, "valence_spin_splitting_meV": 0, "conduction_spin_splitting_meV": 0, "conduction_spin_splitting_coefficient_α_eV_Å": "under 0.05"}, "structure": {"cell": {"a": 6.648}, "sites": [["Li", "4a", 0, 0, 0], ["Cd", "4b", 0.5, 0.5, 0.5], ["Sb", "4c", 0.25, 0.25, 0.25]], "relaxed_in": "r²SCAN+rVV10", "starting_structure": "a calculated one from the Open Quantum Materials Database"}, "ground_state": {"method": "r²SCAN+rVV10", "program": "dft", "energy_above_hull_meV_per_atom": 0, "magnetic_order": "none"}, "notes_on_the_results": {"notes": ["Without the coupling, the valence edge at Γ is a threefold level. With it, the edge there is fourfold, counting spins, and a twofold level lies 655 meV lower, which is the split-off energy.", "Without the coupling, the conduction edge isn't a threefold level that lies clear of the other bands, so it gets no split-off energy.", "Spins at the valence edge: the band's two branches lie within 1 meV of each other. At Γ the level is fourfold, or nearly, so no one linear coefficient describes it.", "Spins at the conduction edge: the band's two branches lie within 1 meV of each other. Near Γ they have no splitting that is linear in k, or one with a coefficient under 0.05 eV Å."]}, "run_times": {"this_property": ["r²SCAN single point, 2 runs (3 atoms): 2 s (5×5×5 k-mesh) and 4 s (8×8×8 k-mesh) on 4 vCPUs (AMD EPYC).", "r²SCAN single point with band energies, 3 runs (3 atoms, 7×7×7 k-mesh): from 3 s (bands at 9 k-points) to 4 s (bands at 72 k-points) on 4 vCPUs (AMD EPYC), summing to 10 s.", "r²SCAN+SOC single point with band energies (3 atoms, 6×6×6 k-mesh, with a search for the band edges over many further k-points): 6 s on 4 vCPUs (AMD EPYC).", "Together these used 88 vCPU-seconds."]}}